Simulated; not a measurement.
{"molecule": "Ti(NMe2)2(OH)", "what": "How bis(dimethylamido)(hydroxo)titanium ionises, takes up an electron and breaks into ions, in the gas", "formula": "C4H13N2OTi", "ligands": {"NMe2": "dimethylamido", "OH": "hydroxo"}, "about": "Each species is calculated as one molecule in vacuum, in its lowest form found. Molecules are chosen to fill series, and some have never been made.", "series": ["The ions of M(NMe2)2(OH), in the gas", "The ions of Ti(OH)X2, in the gas", "The ions of Ti(NMe2)2X, in the gas", "The ions of Ti(NMe2)ₙ(OH), in the gas", "The ions of Ti(NMe2)₃₋ₙ(OH)ₙ, in the gas", "The ions of Ti(NMe2)2(OH)ₙ, in the gas", "Ions by the loss of NMe2 from M(NMe2)2(OH), in the gas", "Ions by the loss of X from Ti(OH)X2, in the gas", "Ions by the loss of NMe2 from Ti(NMe2)2X, in the gas", "Ions by the loss of NMe2 from Ti(NMe2)₃₋ₙ(OH)ₙ, in the gas", "Ions by the loss of NMe2 from Ti(NMe2)2(OH)ₙ, in the gas", "Ions by the loss of OH from M(NMe2)2(OH), in the gas", "Ions by the loss of OH from Ti(OH)X2, in the gas", "Ions by the loss of X from Ti(NMe2)2X, in the gas", "Ions by the loss of OH from Ti(NMe2)ₙ(OH), in the gas", "Ions by the loss of OH from Ti(NMe2)₃₋ₙ(OH)ₙ, in the gas"], "method": {"program": "PySCF 2.15.1, with density fitting. Our own code converges most of its orbitals, by direct minimisation, moves the atoms, and does some of its sums in a faster order.", "structures": "Relaxed in ωB97X-D3(BJ) and def2-TZVP (def2-SVP on C and H past 12 atoms), with core potentials beyond Kr, and with diffuse s and p functions for an anion. Differences of its forces gave the harmonic vibrations. Hirshfeld's charges and spins rest on spherical, spin-restricted Hartree–Fock atoms in their ground configurations, with fractional fillings.", "search": "A neutral's shapes, conformers and spins were searched with the learned potential OrbMol-v2, and then with DFT. Each ion was relaxed in its likely spins, first in def2-SVP, from the neutral's structure, from forms that the potential proposed and, with up to 8 atoms, from stretched and bent ones. NMe2⁺ also started with a hydrogen moved on to the radical's N, O or S. An ion is given in the lowest form that any start reached, even if its bonds changed. Other isomers weren't searched for, and may lie lower.", "energies": "Differences of single points on those structures, with all electrons and scalar relativity (X2C), in x2c-TZVPPall with diffuse s, p and d functions (on H, x2c-TZVPall with a diffuse s). Each electronic state is the lowest found in ωB97X-D3(BJ), and the other methods start from it. Open shells are unrestricted, and so is a singlet where that was found to lower it. The main method is ωB97M-V, whose VV10 term is added after convergence, and B2GP-PLYP is a double hybrid. Each species has the spin that is lowest in ωB97M-V, unless all three other functionals put another lower. PBE0, and r²SCAN more so, tend to spread a hole or an extra electron too widely, which makes such ions too stable. An anion counts only if it holds its electron, in ωB97M-V and at its own structure, since the energy of one that doesn't depends on the basis.", "shared_terms": "Every method's value includes the same spin–orbit shift, from two-component X2C with Boettger's screening, in a split-valence basis, with 30% exact and 70% non-collinear Slater exchange, whose spin part is scaled where a transition metal's spin would otherwise change. In tests that scaling itself lowered a state by up to 0.14 eV (2% of an ionisation energy), and which states had it isn't recorded. The shift can also miss much of a degenerate level's lowering, which matters most in small radicals of heavy metals. Adiabatic values and thresholds are for 0 K, with the same unscaled zero-point energies. Vertical ones have none. An affinity is positive where the anion lies below the neutral.", "neutrals_whose_search_was_refined_in_PBE0-D3(BJ)_in_dft": ["Ti(NMe2)2(OH)", "NMe2", "Ti(NMe2)2", "OH"]}, "checks_against_measurements": ["On 24 measured vertical ionisation energies of transition metals' compounds (d⁰ and d¹⁰ halides and oxides, metallocenes and two carbonyls), ωB97M-V is off by a mean of 0.22 eV (2.3%), which passes the limit of 5% that was set beforehand, as do its trends. It had no case like this one, so this counts as unchecked.", "On 23 measured adiabatic ionisation energies of transition metals' compounds (small oxides, carbonyls, Cp compounds and three monofluorides), ωB97M-V is off by a mean of 0.22 eV (2.9%), which passes the limit of 5% that was set beforehand, as do its trends. It had no case like this one, so this counts as unchecked.", "On 36 measured adiabatic electron affinities of transition metals' compounds (mostly oxides and carbonyls, with only two halides), ωB97M-V is off by a mean of 0.20 eV (9.8%), which passes the limit of 12% that was set beforehand, as do its trends. It had no case like this one, so this counts as unchecked.", "On 14 measured vertical detachment energies (two thirds of them of metal halides' closed-shell anions), ωB97M-V is off by a mean of 0.13 eV (2.7%), but that is too few to judge. It gave no value for 1 more. Its mean signed error is -2.0%, and its largest is 0.22 eV. Its differences between related molecules are 17% off, and 5 of the 5 that are clearly not zero have the right sign. The other methods' mean errors are PBE0-D3(BJ) 11.1% on 14, r²SCAN-D4 15.0% on 14, B2GP-PLYP-D3(BJ) 5.4% on 14, CCSD(T) 1.2% on 14.", "On 16 measured thresholds of dissociative ionisation (of halomethanes, three hydrides and three carbonyls), ωB97M-V is off by a mean of 0.25 eV (2.1%), which passes the limit of 3% that was set beforehand, as do its trends. It had no case like this one, so this counts as unchecked.", "Vertical affinities and the other thresholds have no check of their own."], "check_of_the_search": "120 of these molecules, of up to 25 atoms, were drawn at random and calculated again from other starts, with twice the search. Of 63 main-group ones, 59 kept their ionisation energies and adiabatic affinity within 0.05 eV (about 0.5% of an ionisation energy), and in 1 a value changed by over 0.2 eV or only one search found the ion. Of 57 with a transition metal, 54 kept their ionisation energies and adiabatic affinity within 0.05 eV (about 0.5% of an ionisation energy), and in none a value changed by over 0.2 eV or only one search found the ion.", "check_in_a_second_code": "Psi4 1.11 repeated ωB97M-V's single points for 56 small molecules drawn at random, from its own first guess and with no search for the electronic state. Of 99 adiabatic ionisation energies and affinities, 88 agree within 0.02 eV (about 0.2% of an ionisation energy, or 1% of an affinity), and 9 differ by over 0.1 eV. In 8 of those Psi4's total energies are the higher, as they would be if it stopped in a higher state. The median difference is 0.3 meV. ", "doubts": ["Some of these results are doubtful; see the notes after them."], "ionisation": {"vertical_ionisation_energy": {"eV": {"ωB97M-V": 6.36, "PBE0-D3(BJ)": 6.19, "r²SCAN-D4": 5.95, "B2GP-PLYP-D3(BJ)": 5.9}, "agreement": "They agree on its sign, and span 0.46 eV (7% of ωB97M-V's).", "of_which_eV": {"spin–orbit": 0.0}}, "adiabatic_ionisation_energy": {"eV": {"ωB97M-V": 6.16, "PBE0-D3(BJ)": 6.02, "r²SCAN-D4": 5.82, "B2GP-PLYP-D3(BJ)": 5.78}, "agreement": "They agree on its sign, and span 0.38 eV (6% of ωB97M-V's).", "of_which_eV": {"zero-point": 0.08, "spin–orbit": 0.0}}, "the_ion's_relaxation_from_the_neutral's_structure_in_ωB97M-V_eV": -0.28, "the_orbital_that_is_emptied_in_ωB97M-V": {"percent_on": {"Ti 3d": 77, "Ti 4s": 16}, "rms_radius_Å": 1.3, "without_that_electron_it_is_a": "singlet"}}, "attachment": {"adiabatic_electron_affinity": {"eV": {"ωB97M-V": 0.01, "PBE0-D3(BJ)": -0.09, "r²SCAN-D4": -0.02, "B2GP-PLYP-D3(BJ)": -0.16}, "agreement": "They leave its sign open, as one is within 0.05 eV of zero, and span 0.17 eV.", "of_which_eV": {"zero-point": 0.1, "spin–orbit": 0.0}}, "anion's_vertical_detachment_energy": {"eV": {"ωB97M-V": 0.29, "PBE0-D3(BJ)": 0.18, "r²SCAN-D4": 0.22, "B2GP-PLYP-D3(BJ)": 0.12}, "agreement": "They agree on its sign, and span 0.17 eV (59% of ωB97M-V's).", "of_which_eV": {"spin–orbit": 0.0}}, "the_extra_electron's_orbital_in_the_relaxed_anion_in_ωB97M-V": {"percent_on": {"Ti 3d": 68, "Ti 4s": 24, "beyond the free atoms' filled and partly filled shells": 4}, "rms_radius_Å": 1.8, "note": "One of the two states is a broken-symmetry singlet, which can make this orbital too local.", "without_that_electron_it_is_a": "doublet"}, "notes": ["At the neutral's structure, Ti(NMe2)2(OH)⁻ isn't bound in these calculations, so no vertical affinity is given."]}, "breaking": {"a_threshold_is": "The least energy that an electron has to bring, for two parts at rest in their lowest forms. An ion can appear later than that, since no barrier or rate of breaking is calculated, and attachment happens only at the molecule's resonances, which aren't calculated either. A negative threshold means that the step gives out energy. To break a bond into neutrals or an ion pair, an electron usually has to excite the molecule first, which can take several eV more than the energy given. Only the breaks that are listed were calculated, and another, such as one within a ligand or the loss of H2 or HX, may need less.", "breaks": [{"parts": [{"species": "Ti(NMe2)(OH)", "name": "(dimethylamido)(hydroxo)titanium", "spins": {"Ti(NMe2)(OH)": "triplet", "Ti(NMe2)(OH)⁺": "doublet", "Ti(NMe2)(OH)⁻": "doublet"}, "in_ωB97M-V_eV": {"adiabatic ionisation energy": 6.12, "adiabatic electron affinity": 0.43}}, {"species": "NMe2", "name": "dimethylaminyl radical", "spins": {"NMe2": "doublet", "NMe2⁺": "singlet", "NMe2⁻": "singlet"}, "in_ωB97M-V_eV": {"adiabatic ionisation energy, to NMe2⁺ (rearranged)": 5.76, "adiabatic electron affinity": 0.47}, "notes": ["NMe2⁺ has 1 stretched or broken C–H bond (1.97 Å) and 1 new N–H contact at a bonding distance (1.02 Å).", "In the search's def2-SVP, the lowest form with the neutral's bonds is a triplet 3.2 eV higher, which may not be a minimum."]}], "thresholds": [{"bond dissociation energy at 0 K": "Ti(NMe2)2(OH) → Ti(NMe2)(OH) + NMe2", "eV": {"ωB97M-V": 3.51, "PBE0-D3(BJ)": 3.44, "r²SCAN-D4": 3.45, "B2GP-PLYP-D3(BJ)": 3.62}, "agreement": "They agree on its sign, and span 0.18 eV (5% of ωB97M-V's).", "of_which_eV": {"zero-point": -0.12, "spin–orbit": 0.0}}, {"dissociative ionisation": "e⁻ + Ti(NMe2)2(OH) → Ti(NMe2)(OH)⁺ + NMe2 + 2 e⁻", "eV": {"ωB97M-V": 9.63, "PBE0-D3(BJ)": 9.58, "r²SCAN-D4": 9.6, "B2GP-PLYP-D3(BJ)": 9.71}, "agreement": "They agree on its sign, and span 0.13 eV (1% of ωB97M-V's).", "of_which_eV": {"zero-point": -0.09, "spin–orbit": 0.0}, "dissociation_energy_of_Ti(NMe2)2(OH)⁺_into_these_in_ωB97M-V_eV": 3.48}, {"dissociative ionisation": "e⁻ + Ti(NMe2)2(OH) → Ti(NMe2)(OH) + NMe2⁺ (rearranged) + 2 e⁻", "eV": {"ωB97M-V": 9.27, "PBE0-D3(BJ)": 9.33, "r²SCAN-D4": 9.45, "B2GP-PLYP-D3(BJ)": 9.35}, "agreement": "They agree on its sign, and span 0.18 eV (2% of ωB97M-V's).", "of_which_eV": {"zero-point": 0.03, "spin–orbit": 0.0}, "dissociation_energy_of_Ti(NMe2)2(OH)⁺_into_these_in_ωB97M-V_eV": 3.11}, {"dissociative attachment": "e⁻ + Ti(NMe2)2(OH) → Ti(NMe2)(OH)⁻ + NMe2", "eV": {"ωB97M-V": 3.08, "PBE0-D3(BJ)": 3.16, "r²SCAN-D4": 3.22, "B2GP-PLYP-D3(BJ)": 3.38}, "agreement": "They agree on its sign, and span 0.30 eV (10% of ωB97M-V's).", "of_which_eV": {"zero-point": -0.16, "spin–orbit": 0.0}, "dissociation_energy_of_Ti(NMe2)2(OH)⁻_into_these_in_ωB97M-V_eV": 3.09}, {"dissociative attachment": "e⁻ + Ti(NMe2)2(OH) → Ti(NMe2)(OH) + NMe2⁻", "eV": {"ωB97M-V": 3.05, "PBE0-D3(BJ)": 3.04, "r²SCAN-D4": 3.05, "B2GP-PLYP-D3(BJ)": 3.16}, "agreement": "They agree on its sign, and span 0.12 eV (4% of ωB97M-V's).", "of_which_eV": {"zero-point": -0.2, "spin–orbit": 0.0}, "dissociation_energy_of_Ti(NMe2)2(OH)⁻_into_these_in_ωB97M-V_eV": 3.06}, {"ion pair": "e⁻ + Ti(NMe2)2(OH) → Ti(NMe2)(OH)⁻ + NMe2⁺ (rearranged) + e⁻", "eV": {"ωB97M-V": 8.84, "PBE0-D3(BJ)": 9.05, "r²SCAN-D4": 9.22, "B2GP-PLYP-D3(BJ)": 9.11}, "agreement": "They agree on its sign, and span 0.38 eV (4% of ωB97M-V's).", "of_which_eV": {"zero-point": -0.01, "spin–orbit": 0.0}}]}, {"parts": [{"species": "Ti(NMe2)2", "name": "bis(dimethylamido)titanium", "spins": {"Ti(NMe2)2": "triplet", "Ti(NMe2)2⁺": "doublet", "Ti(NMe2)2⁻": "doublet"}, "in_ωB97M-V_eV": {"adiabatic ionisation energy": 5.7, "adiabatic electron affinity": 0.4}}, {"species": "OH", "name": "hydroxyl radical", "spins": {"OH": "doublet", "OH⁺": "triplet", "OH⁻": "singlet"}, "in_ωB97M-V_eV": {"adiabatic ionisation energy": 12.98, "adiabatic electron affinity": 1.7}}], "thresholds": [{"bond dissociation energy at 0 K": "Ti(NMe2)2(OH) → Ti(NMe2)2 + OH", "eV": {"ωB97M-V": 5.28, "PBE0-D3(BJ)": 5.1, "r²SCAN-D4": 5.18, "B2GP-PLYP-D3(BJ)": 5.31}, "agreement": "They agree on its sign, and span 0.21 eV (4% of ωB97M-V's).", "of_which_eV": {"zero-point": -0.14, "spin–orbit": 0.0}}, {"dissociative ionisation": "e⁻ + Ti(NMe2)2(OH) → Ti(NMe2)2⁺ + OH + 2 e⁻", "eV": {"ωB97M-V": 10.98, "PBE0-D3(BJ)": 10.83, "r²SCAN-D4": 10.95, "B2GP-PLYP-D3(BJ)": 10.97}, "agreement": "They agree on its sign, and span 0.15 eV (1% of ωB97M-V's).", "of_which_eV": {"zero-point": -0.1, "spin–orbit": 0.0}, "dissociation_energy_of_Ti(NMe2)2(OH)⁺_into_these_in_ωB97M-V_eV": 4.82}, {"dissociative ionisation": "e⁻ + Ti(NMe2)2(OH) → Ti(NMe2)2 + OH⁺ + 2 e⁻", "eV": {"ωB97M-V": 18.26, "PBE0-D3(BJ)": 18.06, "r²SCAN-D4": 18.17, "B2GP-PLYP-D3(BJ)": 18.24}, "agreement": "They agree on its sign, and span 0.20 eV (1% of ωB97M-V's).", "of_which_eV": {"zero-point": -0.18, "spin–orbit": 0.0}, "dissociation_energy_of_Ti(NMe2)2(OH)⁺_into_these_in_ωB97M-V_eV": 12.1}, {"dissociative attachment": "e⁻ + Ti(NMe2)2(OH) → Ti(NMe2)2⁻ + OH", "eV": {"ωB97M-V": 4.88, "PBE0-D3(BJ)": 4.85, "r²SCAN-D4": 4.99, "B2GP-PLYP-D3(BJ)": 5.14}, "agreement": "They agree on its sign, and span 0.29 eV (6% of ωB97M-V's).", "of_which_eV": {"zero-point": -0.18, "spin–orbit": 0.0}, "dissociation_energy_of_Ti(NMe2)2(OH)⁻_into_these_in_ωB97M-V_eV": 4.9}, {"dissociative attachment": "e⁻ + Ti(NMe2)2(OH) → Ti(NMe2)2 + OH⁻", "eV": {"ωB97M-V": 3.57, "PBE0-D3(BJ)": 3.52, "r²SCAN-D4": 3.56, "B2GP-PLYP-D3(BJ)": 3.57}, "agreement": "They agree on its sign, and span 0.05 eV (1% of ωB97M-V's).", "of_which_eV": {"zero-point": -0.13, "spin–orbit": 0.0}, "dissociation_energy_of_Ti(NMe2)2(OH)⁻_into_these_in_ωB97M-V_eV": 3.59}, {"ion pair": "e⁻ + Ti(NMe2)2(OH) → Ti(NMe2)2⁺ + OH⁻ + e⁻", "eV": {"ωB97M-V": 9.28, "PBE0-D3(BJ)": 9.25, "r²SCAN-D4": 9.33, "B2GP-PLYP-D3(BJ)": 9.23}, "agreement": "They agree on its sign, and span 0.10 eV (1% of ωB97M-V's).", "of_which_eV": {"zero-point": -0.1, "spin–orbit": 0.0}}]}], "notes": ["In ωB97M-V the lowest dissociative ionisation here is e⁻ + Ti(NMe2)2(OH) → Ti(NMe2)(OH) + NMe2⁺ (rearranged) + 2 e⁻, at 9.27 eV. It's the lowest in the other methods too.", "Of the thresholds given, the lowest whose ion keeps its own bonds is e⁻ + Ti(NMe2)2(OH) → Ti(NMe2)(OH)⁺ + NMe2 + 2 e⁻, at 9.63 eV.", "In ωB97M-V the lowest dissociative attachment here is e⁻ + Ti(NMe2)2(OH) → Ti(NMe2)(OH) + NMe2⁻, at 3.05 eV. It's the lowest in the other methods too."]}, "structures": [{"species": "Ti(NMe2)2(OH)", "spin": "doublet", "⟨S²⟩_in_ωB97M-V": 0.75, "in_ωB97X-D3(BJ)": {"parts": [{"part": "Ti", "count": 1, "Hirshfeld_charge_e": 0.49, "Hirshfeld_spin": 0.99}, {"part": "NMe2", "count": 2, "distances_Å": {"Ti–N": 1.903}, "Hirshfeld_charge_e": -0.13, "Hirshfeld_spin": 0.0}, {"part": "OH", "count": 1, "distances_Å": {"Ti–O": 1.826}, "Hirshfeld_charge_e": -0.23, "Hirshfeld_spin": 0.01}], "angles_degrees": {"N–Ti–N": [121], "N–Ti–O": [116, 122]}, "zero_point_energy_eV": 4.799, "atoms_Å": "Ti 0.000 0.000 0.000; C 2.196 -1.875 0.543; N 0.766 -1.634 0.606; C 0.030 -2.763 1.137; H 2.622 -2.066 1.547; H 2.713 -1.000 0.117; H 2.434 -2.751 -0.092; H -1.054 -2.567 1.119; H 0.208 -3.678 0.540; H 0.317 -2.988 2.184; C -2.511 1.395 -0.517; N -1.845 0.398 0.302; C -2.711 -0.153 1.322; H -1.820 1.798 -1.276; H -2.876 2.248 0.089; H -3.382 0.970 -1.054; H -3.574 -0.696 0.886; H -3.118 0.640 1.981; H -2.160 -0.858 1.965; O 1.119 1.151 -0.869; H 1.301 1.956 -1.352"}}, {"species": "Ti(NMe2)2(OH)⁺", "spin": "singlet", "spins_relaxed": ["singlet", "triplet"], "starts_relaxed": {"by the learned potential": 34, "by DFT": 3}, "in_ωB97X-D3(BJ)": {"parts": [{"part": "Ti", "count": 1, "Hirshfeld_charge_e": 0.81}, {"part": "NMe2", "count": 1, "distances_Å": {"Ti–N": 1.833}, "Hirshfeld_charge_e": 0.13}, {"part": "NMe2", "count": 1, "distances_Å": {"Ti–N": 1.813}, "Hirshfeld_charge_e": 0.16}, {"part": "OH", "count": 1, "distances_Å": {"Ti–O": 1.766}, "Hirshfeld_charge_e": -0.11}], "angles_degrees": {"N–Ti–N": [117], "N–Ti–O": [112, 120]}, "zero_point_energy_eV": 4.874, "atoms_Å": "Ti 0.000 0.000 0.000; C -0.742 2.139 -2.025; N -0.851 1.439 -0.750; C -1.941 1.943 0.095; H 0.030 1.683 -2.657; H -0.491 3.201 -1.861; H -1.702 2.089 -2.564; H -1.795 3.015 0.307; H -1.971 1.412 1.063; H -2.917 1.807 -0.399; C 1.504 -2.274 -1.134; N 1.237 -0.842 -1.024; C 2.106 0.018 -1.825; H 1.363 -2.604 -2.176; H 0.817 -2.835 -0.486; H 2.542 -2.492 -0.833; H 1.918 1.084 -1.602; H 1.940 -0.143 -2.903; H 3.163 -0.187 -1.592; O -0.895 -1.128 1.022; H -1.675 -1.359 1.538"}}, {"species": "Ti(NMe2)2(OH)⁻", "spin": "singlet", "⟨S²⟩_in_ωB97M-V": 0.16, "spins_relaxed": ["singlet", "triplet"], "electronic_energies_of_other_low_spins_over_this_one_eV": {"triplet": {"ωB97M-V": 0.01, "PBE0-D3(BJ)": -0.1, "r²SCAN-D4": 0.03, "B2GP-PLYP-D3(BJ)": -0.08}}, "starts_relaxed": {"by the learned potential": 60, "by DFT": 4}, "in_ωB97X-D3(BJ)": {"parts": [{"part": "Ti", "count": 1, "Hirshfeld_charge_e": 0.13, "Hirshfeld_spin": 0.0}, {"part": "NMe2", "count": 2, "distances_Å": {"Ti–N": 1.981}, "Hirshfeld_charge_e": -0.38, "Hirshfeld_spin": 0.0}, {"part": "OH", "count": 1, "distances_Å": {"Ti–O": 1.908}, "Hirshfeld_charge_e": -0.35, "Hirshfeld_spin": 0.0}], "angles_degrees": {"N–Ti–N": [116], "N–Ti–O": [120, 123]}, "zero_point_energy_eV": 4.695, "atoms_Å": "Ti 0.000 0.000 0.000; C 2.141 -2.071 0.566; N 0.738 -1.756 0.542; C -0.073 -2.878 0.929; H 2.496 -2.366 1.582; H 2.739 -1.199 0.253; H 2.402 -2.914 -0.118; H -1.144 -2.619 0.878; H 0.080 -3.764 0.269; H 0.139 -3.222 1.970; C -2.846 0.859 -0.644; N -1.946 0.259 0.302; C -2.610 -0.101 1.525; H -2.309 1.136 -1.566; H -3.328 1.786 -0.248; H -3.678 0.176 -0.940; H -3.425 -0.849 1.365; H -3.082 0.772 2.034; H -1.893 -0.541 2.240; O 1.019 1.333 -0.908; H 1.298 2.039 -0.309"}}], "notes_on_the_results": {"doubts": ["The methods disagree on the spin of Ti(NMe2)2(OH)⁻: the triplet is lower in PBE0-D3(BJ) and B2GP-PLYP-D3(BJ), by up to 0.10 eV. The relaxed Ti(NMe2)2(OH)⁻ is taken as the singlet in every method.", "In ωB97M-V, Ti(NMe2)2(OH)⁻ is a mixture of spins (⟨S²⟩ is 0.16, against 0.00 for a pure singlet), and no energy is corrected for that.", "In the reference determinant of B2GP-PLYP-D3(BJ), Ti(NMe2)(OH)⁻ is a mixture of spins (⟨S²⟩ is 1.30, against 0.75 for a pure doublet), which makes B2GP-PLYP-D3(BJ) less sure.", "In the reference determinant of B2GP-PLYP-D3(BJ), Ti(NMe2)2⁻ is a mixture of spins (⟨S²⟩ is 1.41, against 0.75 for a pure doublet), which makes B2GP-PLYP-D3(BJ) less sure."]}, "run_times": ["ωB97X-D3(BJ) relaxations of a neutral species, with its vibrations, and its single points in four functionals and with spin–orbit coupling, and its ions at that structure, its Hartree–Fock orbitals and its dipole in small fields, in PySCF, 2 runs (19 to 21 atoms): 2,167 to 2,494 s each on 8 vCPUs (AMD EPYC).", "search over the ions' shapes, conformers and spins, with the learned potential OrbMol-v2, 4 runs (9 to 21 atoms): 76 to 178 s each on 4 vCPUs (AMD EPYC, Intel Xeon).", "ωB97X-D3(BJ) relaxations of a cation, with its vibrations, and its single points in four functionals and with spin–orbit coupling, in PySCF, 2 runs (19 to 21 atoms): 992 to 1,805 s each on 8 vCPUs (AMD EPYC, Intel Xeon).", "ωB97X-D3(BJ) relaxations of an anion, with its vibrations, and its single points in four functionals and with spin–orbit coupling, in PySCF, 2 runs (19 to 21 atoms): 2,340 to 4,148 s each on 8 vCPUs (AMD EPYC).", "search over shapes, conformers and spins, with the learned potential OrbMol-v2 (12 atoms): 81 s on 4 vCPUs (AMD EPYC).", "ωB97X-D3(BJ) relaxations of a neutral species, with its vibrations, and its single points in four functionals and with spin–orbit coupling, and its ions at that structure, its Hartree–Fock orbitals and its dipole in small fields, in PySCF, 3 runs (2 to 12 atoms): 21 to 3,957 s each on 4 vCPUs (AMD EPYC).", "ωB97X-D3(BJ) relaxations of a cation, with its vibrations, and its single points in four functionals and with spin–orbit coupling, in PySCF, 3 runs (2 to 12 atoms): 16 to 967 s each on 4 vCPUs (AMD EPYC, Intel Xeon).", "ωB97X-D3(BJ) relaxations of an anion, with its vibrations, and its single points in four functionals and with spin–orbit coupling, in PySCF, 3 runs (2 to 12 atoms): 16 to 2,766 s each on 4 vCPUs (AMD EPYC).", "a repeat of two charges' ωB97M-V single points, for the orbital between them, in PySCF (21 atoms): 263 s on 8 vCPUs (AMD EPYC)."]}